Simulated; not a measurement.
{"formula": "Ca2W2N5", "space_group": "C2/m", "property": "dilute substitutional solute", "of": {"solute": "Hf"}, "method": {"name": "r²SCAN supercell, relaxed in a fixed cell and corrected for its strain", "program": "dft", "known_error": "In pure non-magnetic metals, plain r²SCAN missed 22 measured heats of solution by 0.13 eV on average and up to 0.5, 32 changes of volume by 0.6 Å³ and up to 3.8, with transition metals' the worst, and 18 bindings with a vacancy by 0.07 eV and up to 0.2, and all three heats at saturation were 0.3 to 0.7 eV too high; no compound was checked."}, "notes": ["One atom of Hf took the place of one of W or Ca or N in a supercell of 54 atoms that repeats every 9.5 Å, and the atoms were relaxed in the fixed cell. Each of five unlike sites was calculated.", "An element's sites are numbered in the order in which the structure lists them.", "The values leave out spin–orbit coupling."], "values": {"replaces": "W", "heat_of_solution_from_its_element_eV": -3.81, "chemical_potential_of_the_replaced_atom_for_that_heat_from_its_element_eV": -0.99, "heat_of_solution_at_saturation_eV": 0.78, "change_of_volume_Å3_per_solute_atom": 4.2}, "structure": {"cell": {"a": 12.328, "b": 3.692, "c": 5.834, "beta": 99.97}, "sites": [["Ca", "4i", 0.4243, 0, 0.6902], ["W", "4i", 0.1456, 0, 0.8934], ["N", "2a", 0, 0, 0], ["N", "4i", 0.1132, 0, 0.5854], ["N", "4i", 0.3205, 0, 0.9852]], "relaxed_in": "r²SCAN", "starting_structure": "a calculated one from the Alexandria database"}, "ground_state": {"method": "r²SCAN", "program": "dft", "energy_above_hull_meV_per_atom": 66, "magnetic_order": "none"}, "notes_on_the_results": {"notes": ["Its heat of solution on W is −3.81 eV, counted from hcp Hf (space group P6_3/mmc), so dissolving it gives off heat. By these energies the host lies above a mixture of other phases, and so can't grow in equilibrium. The conditions that those would set stand in for its growth, and of them the one that needs the least of its gas is taken, with a chemical potential, counted from the element at 0 K, of −0.99 eV for W, in equilibrium with solid W₂N₃ from the Materials Project, solid Ca₃W₂N₆ (structure by analogy) and solid CaWN₂ from our own calculations. Those conditions are richer in its gas than 1 bar at 1000 K, so that limit isn't kept here. The heat would be −2.14 eV on Ca, 1.46 eV on N1, 5.64 eV on N3 and 6.71 eV on N2. At saturation the heat on W is 0.78 eV, with chemical potentials, counted from the elements at 0 K, of −4.59 eV for Hf and −0.99 eV for W, in equilibrium with solid W₂N₃ from the Materials Project, solid Ca₃W₂N₆ (structure by analogy), solid CaWN₂ from our own calculations and solid HfW₂N₄ from our own calculations. That heat depends on how stable solid Ca₃W₂N₆, solid CaWN₂ and solid HfW₂N₄ really are, for which only a predicted structure was used. The higher the heat at saturation, the less dissolves. The host lies 66 meV per atom above its competing phases of other formulas, and is taken as level with them for the chemical potentials, which is a convention: setting them by the host and some of those phases could move a heat by many times that much.", "With the Hf on W, relaxing moves the nearest atoms: 4 N by 0.07 to 0.18 Å outwards. That counts only the distance from the site, and the whole move is up to 0.61 Å. The Hf ends 0.15 Å off the site, and as nearest neighbours has 5 N at 1.96 to 2.21 Å. By the cell's stress and the host's bulk modulus, each atom of Hf would swell the crystal by 4.2 Å³, or 29% of a mean atom's volume. This state has no moments, and no run started with one on the solute.", "With the Hf on Ca, a check fails. Of the 18 atoms over 5.2 Å away, it moves 2 by more than the 0.5 Å that is allowed. The largest such move is Ca's 0.52 Å, so the supercell may be too small for it, or the crystal unstable. With the Hf on N1, a check fails. Of the 19 atoms over 5.1 Å away, it moves 6 by more than the 0.5 Å that is allowed. The largest such move is Ca's 1.00 Å, so the supercell may be too small for it, or the crystal unstable. With the Hf on N3, a check fails. Of the 19 atoms over 5.2 Å away, it moves 4 by more than the 0.5 Å that is allowed. The largest such move is Ca's 1.14 Å, so the supercell may be too small for it, or the crystal unstable. With the Hf on N2, a check fails. Of the 15 atoms over 5.1 Å away, it moves 5 by more than the 0.5 Å that is allowed. The largest such move is Ca's 0.73 Å, so the supercell may be too small for it, or the crystal unstable. That bears only on a much dearer site's figure.", "No site between the atoms was calculated. Each cell was relaxed again after the Hf had been pushed 0.3 Å off its place, so that no symmetry could hold it. That lowered the cell's energy by 4.93 eV for the lone Hf on N1, and the results above are for that form. A lower form may still have been missed. Zero-point motion and the entropy of vibrations are left out."]}, "run_times": {"this_property": ["Choice of a supercell: 2 s on 16 vCPUs (AMD EPYC).", "r²SCAN single point, 15 runs: from 13 s (9 atoms, 1,080 k-points) to 15 min (54 atoms, 180 k-points, spin-polarised) on 16 vCPUs, summing to 45 min.", "r²SCAN relaxation in a fixed cell, 19 runs (54 atoms, 24 k-points): from 42 s (7 steps) to 9.5 min (40 steps) on 16 vCPUs, summing to 49 min.", "Together these used 25 vCPU-hours.", "Its runs, timed or not, include those on the perfect crystal, but not any shared ones behind its elements' energies and its competing phases."]}}